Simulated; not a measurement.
{"formula": "Ca2Mg3Zn4", "space_group": "Cmce", "property": "optical response and colour of a metal", "method": {"name": "r²SCAN", "program": "dft", "known_error": "In our tests on 21 metals, its reflectance near 633 nm missed the measured one by 4 percentage points in the median, but by 19 to 28 in copper, TiN and AuAl₂, and in an earlier test by 38 in VN."}, "notes": ["The spectrum is that of independent particles, without local fields or spin–orbit coupling. The free electrons' damping isn't calculated, but taken as 0.1 eV. The transitions between bands are smeared by 0.1 eV, and their lifetimes, which would smooth peaks and dips, are left out.", "A reflectance is a flat surface's at normal incidence, and the colour is that of its mirror reflection in daylight. They and ε are means over polarisations. The film is free-standing and has that mean ε, and the sunlight is AM1.5G. The sphere is far smaller than the wavelength, and a value for a range is a mean over photon energy.", "The lowest plasmon is taken as the first energy at which ε₁ rises through zero with an ε₂ under 2, or under 5 if that zero is sharp. The strongest peak of energy loss can lie far higher. Over 8 eV ε₁ often grazes zero, so the plasmon can be many eV wide, and another zero could have counted. Its energy hasn't been tested against measurement."], "structure": {"cell": {"a": 6.096, "b": 17.386, "c": 7.345}, "sites": [["Ca", "8f", 0, 0.097, 0.3981], ["Mg", "4a", 0, 0, 0], ["Mg", "8e", 0.25, 0.259, 0.25], ["Zn", "8e", 0.25, 0.4221, 0.25], ["Zn", "8f", 0, 0.1577, -0.0031]], "relaxed_in": "r²SCAN", "starting_structure": "a calculated one from the Alexandria database"}, "values": {"unscreened_plasma_energy_of_free_electrons_eV": 4.22, "least_unscreened_plasma_energy_over_polarisations_eV": 3.92, "polarisation_of_plasmon_and_onset": "along a", "lowest_plasmon_eV": 11.24, "interband_onset_eV": null, "reflectance_percent": {"450 nm": 65, "550 nm": 75, "633 nm": 76, "650 nm": 76}, "permittivity_at_633_nm": {"ε1": -17, "ε2": 14}, "interband_ε2": {"0.5 eV": 112, "0.75 eV": 58, "1 eV": 41, "1.25 eV": 33, "1.5 eV": 27, "2 eV": 14, "3 eV": 6.8, "5 eV": 3.2}, "plasmonic_quality_−ε1/ε2_at_633_nm": 1.2, "colour_CIELAB": {"L*": 89, "a*": -1, "b*": 7, "C*": 7}, "sunlight_absorbed_by_an_opaque_piece_percent": 25, "daylight_through_a_10_nm_film_percent": 30, "width_of_hyperbolic_range_eV": 0.0, "absorption_of_a_small_sphere_in_water_um2_per_um3": {"400 to 700 nm": 20, "700 to 1350 nm": 3.3}, "mean_interband_ε2_from_800_to_2500_nm": 48}, "ground_state": {"method": "r²SCAN", "program": "dft", "energy_above_hull_meV_per_atom": 61, "magnetic_order": "none"}, "notes_on_the_results": {"notes": ["The free electrons' plasma energy is 4.22 eV (4.5 along a, 4.2 along b and 3.9 along c). The plasmon is given for light polarised along a, where the crystal conducts best. With the transitions between bands, the lowest plasmon lies at 11.24 eV, where that polarisation's ε₁ rises through zero and ε₂, with the free electrons' part, is 0.30.", "For light polarised along a, the ε₂ of the transitions between bands is already over 1 at 0.3 eV, the lowest energy that is looked at, so no onset is given. A clear window, in which it stays under 1 just above the plasmon, is looked for only where the plasmon lies under 5 eV.", "At 633 nm, by axis, ε is −18 + 8.8i along a, −12 + 17i along b and −19 + 18i along c. Depending on the polarisation, it reflects 83% along a, 68% along b and 76% along c, a contrast of 14 points by the unrounded values.", "The absorption of a small sphere of it in water has no strong, clear peak between 0.5 and 5 eV, but rises to 167 μm² per μm³ by 5 eV. The sphere's plasmon needs ε₁ near −3.5 and a small ε₂."]}, "run_times": {"this_property": ["r²SCAN single point with independent-particle optics (18 atoms, 160 k-points, 80-point k-mesh for the optics, 230 bands, k·p interpolation between the k-points): 84 s on 16 vCPUs (AMD EPYC)."]}}